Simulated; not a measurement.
{"formula": "Ba3SrSn4O12", "space_group": "Pmmm", "property": "spin–orbit splittings at the band edges", "method": {"name": "r²SCAN with spin–orbit coupling", "program": "dft", "known_error": "In our tests on 11 semiconductors with no atom heavier than tellurium, r²SCAN's split-off energies were typically 5% under the measured ones (in Carrier and Wei, arXiv:cond-mat/0403409), while its gaps are usually too narrow, and its spin splittings have had only one test against measurement (Sakano et al., arXiv:1205.3005)."}, "notes": ["The bands, and so the gap, were made self-consistent with spin–orbit coupling, with no atom moved.", "The crystal has an inversion, which with time reversal keeps every level twofold, so no band's spins are split.", "Coordinates of k are in the reciprocal axes of the conventional cell.", "The remaining notes are on the crystal's structure and ground state.", "The gap of an oxide of Zn, Cd, In or tetravalent Sn in r²SCAN is often half the real one."], "structure": {"cell": {"a": 4.112, "b": 5.82, "c": 11.631}, "sites": [["Ba", "1a", 0, 0, 0], ["Ba", "2r", 0, 0.5, 0.2518], ["Sr", "1c", 0, 0, 0.5], ["Sn", "1f", 0.5, 0.5, 0], ["Sn", "1h", 0.5, 0.5, 0.5], ["Sn", "2s", 0.5, 0, 0.2521], ["O", "1e", 0, 0.5, 0], ["O", "1g", 0, 0.5, 0.5], ["O", "2q", 0, 0, 0.2552], ["O", "4v", 0.5, 0.2458, 0.378], ["O", "4v", 0.5, 0.2498, 0.1258]], "relaxed_in": "r²SCAN", "starting_structure": "a calculated one from the Materials Project"}, "values": {"r²SCAN_gap_without_the_coupling_eV": 1.7, "r²SCAN_gap_with_the_coupling_eV": 1.71, "valence_top_at": "zone-boundary point k = (0.5, 0, 0)", "conduction_bottom_at": "Γ", "valence_spin_splitting_meV": 0, "valence_spin_splitting_coefficient_α_eV_Å": 0, "conduction_spin_splitting_meV": 0, "conduction_spin_splitting_coefficient_α_eV_Å": 0}, "ground_state": {"method": "r²SCAN", "program": "dft", "energy_above_hull_meV_per_atom": 10, "magnetic_order": "none"}, "notes_on_the_results": {"notes": ["Without the coupling, the valence edge at the zone-boundary point k = (0.5, 0, 0) has three levels within 18 meV. With it, the second pair of levels there lies 11 meV lower than the first, and the third 27 meV lower. The closest fit to one threefold level has a split-off energy of 18 meV. That doesn't count as a value, since unrelated levels can fit so small an energy by chance.", "Without the coupling, the conduction edge isn't a threefold level that lies clear of the other bands, so it gets no split-off energy."]}, "run_times": {"this_property": ["r²SCAN+SOC single point with band energies (20 atoms, 32 k-points, with a search for the band edges over many further k-points): 31 s on 16 vCPUs (AMD EPYC)."]}}